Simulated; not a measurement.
{"formula": "BaSnO3", "space_group": "Pm-3m", "property": "sound speeds, the Debye temperature, and rough estimates of the thermal conductivity", "method": {"name": "Christoffel's equation for sound, starting from the crystal as relaxed in vdW-DF-cx", "program": "VASP 6.6.1", "run_in": "vdW-DF-cx", "by_quantity": ["Debye temperature, longitudinal speed of sound, transverse speed of sound: vdW-DF-cx, from the elastic constants"], "in_general": "The elastic constants, from strained cells in the ground state's own method, give the speeds and the Debye temperature. Cahill's model gives the conductivity of a glass, and Slack's formula a rough one for the crystal, with no scattering calculated and the anharmonicity guessed from Poisson's ratio. In our test on 51 measured crystals, with r²SCAN's elastic constants, Slack's was typically off by a factor of 2.6, either way. The ground state's own program gives the stresses. Our own scripts fit the elastic constants to them, and apply the published formulas."}, "structure": {"cell": {"a": 4.128}, "sites": [["Ba", "1a", 0, 0, 0], ["Sn", "1b", 0.5, 0.5, 0.5], ["O", "3c", 0, 0.5, 0.5]], "relaxed_in": "vdW-DF-cx", "starting_structure": "a measured one from the Crystallography Open Database"}, "values": {"longitudinal_sound_speed_of_a_polycrystal_in_km/s": 6.26, "shear_sound_speed_of_a_polycrystal_in_km/s": 3.7, "Debye_mean_of_the_sound_speeds_in_km/s": 4.1, "highest_sound_speed_in_any_direction_in_km/s": 6.3, "lowest_sound_speed_in_any_direction_in_km/s": 3.67, "acoustic_impedance_of_a_polycrystal_in_MRayl": 44.9, "Debye_temperature_from_the_elastic_constants_in_K": 505, "least_lattice_thermal_conductivity_at_300_K_by_Cahill's_model_in_W/(m_K)": 1.11, "lattice_thermal_conductivity_at_300_K_by_Slack's_formula_in_W/(m_K)": 34.9}, "notes_on_the_results": {"notes": ["Sound, from the elastic constants by VASP's vdW-DF-cx: in a polycrystal 6.26 km/s lengthwise and 3.70 in shear, from a bulk modulus of 150 GPa, a shear modulus of 98.2 GPa and a density of 7.17 g/cm³. Its acoustic impedance is 44.9 MRayl.", "The three waves' speeds in km/s are 6.30, 3.67 and 3.67 along a. Over all directions they range from 3.67 to 6.30.", "Debye temperature: 505 K, from a mean speed of 4.10 km/s, which is over the single crystal's directions and weights the slowest waves most.", "Cahill's model gives 1.11 W/(m K) at 300 K for the conductivity that its lattice would have as a glass, which is roughly the least that it could have.", "Slack's formula gives 35 W/(m K) at 300 K, for 5 atoms in the primitive cell and a Grüneisen parameter of 1.42, which is only guessed from Poisson's ratio, 0.23. No scattering of phonons was calculated."]}, "run_times": {"this_calculation": ["The learned potential PET-OMat, finite-difference Hessian to precondition DFT's relaxation, 2 runs (5 atoms): 1 s each on 4 vCPUs (AMD EPYC).", "VASP, vdW-DF-cx relaxation in a fixed cell for the elastic constants, 2 runs (5 atoms, 686 k-points, 1 step): 52 to 64 s each on 16 vCPUs (AMD EPYC).", "Together these used 31 vCPU-minutes."]}}